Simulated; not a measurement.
{"formula": "Ba4TiSb4", "space_group": "P4_2/nmc", "property": "point defect", "of": {"defect": "Ti vacancy"}, "method": {"name": "r²SCAN+rVV10 supercell at one k-point, searched from several starting structures in PBEsol, corrected for its size, and set against HSE06's band edges", "program": "VASP 6.6.1, with our DFT code for the band edges and the permittivity, and pydefect 0.10.1 for the correction"}, "notes": ["Charges from +2 to −4 were calculated, in a supercell of 54 atoms whose images lie 10.0 Å apart. There, at one mean-value k-point, away from Γ, VASP relaxed 43 defect structures with PBEsol, and then, with r²SCAN+rVV10, the best at each charge that the defect held. A relaxation stops, often at its first step in the second functional, once it is predicted to gain under 4 meV more in the first or 8 meV in the second, and that gain is counted. One that runs out of steps may have up to 50 meV left. The size correction (after Kumagai and Oba) uses a static permittivity of 16.5 to 17.0 by axis.", "The remaining notes are on the crystal's structure and ground state.", "Without spin–orbit coupling, a narrow gap in r²SCAN+rVV10 of a compound of Sb, Te, Hg or Tl can be too wide as well as too narrow.", "With spin–orbit coupling a gap in r²SCAN+rVV10 is usually too narrow, so it needn't be nearer the real one than the gap without."], "caution": "Some of these results are doubtful; see the notes after them.", "structure": {"origin_choice": 2, "cell": {"a": 9.975, "c": 7.267}, "sites": [["Ba", "8g", 0.25, 0.0228, 0.5653], ["Ti", "2a", 0.75, 0.25, 0.75], ["Sb", "8g", 0.25, 0.5249, 0.0484]], "relaxed_in": "r²SCAN+rVV10", "starting_structure": "a calculated one from the Alexandria database"}, "values": {"host_band_gap_eV": 1.09, "stable_charges": [2, 0, -2, -4], "further_charges_may_be_stable": true, "transition_levels": [{"charges": "+2/0", "above_valence_band_eV": 0.21, "below_conduction_band_eV": 0.88}, {"charges": "0/-2", "above_valence_band_eV": 0.66, "below_conduction_band_eV": 0.42}, {"charges": "-2/-4", "above_valence_band_eV": 0.86, "below_conduction_band_eV": 0.23}], "formation_energy_with_fermi_level_at_valence_band_top_eV": {"+2": 1.05, "+1": 1.41, "0": 1.47, "-1": 2.23, "-2": 2.79, "-3": 3.73, "-4": 4.52}, "formation_energy_with_fermi_level_in_mid_gap_eV": 1.47, "growth_for_these_energies": {"favours_the_defect": "most", "chemical_potentials_from_elements_at_0_K_eV": {"Ti": -0.66}, "in_equilibrium_with": ["the phases into which the crystal would decompose, in its place", "solid Ti₁₀Sb₇ (structure by analogy)", "solid TiSb from the Materials Project"]}, "capture_of_a_carrier": {"charge_before": -2, "captures": "hole", "zero_phonon_line_eV": 0.56, "relaxation_energy_eV": 0.29, "mean_phonon_energy_meV": 7, "huang_rhys_factor": 39.3, "classical_barrier_to_nonradiative_capture_eV": 0.06, "emission_peak_if_radiative_eV": null, "emission_width_at_300_K_eV": null}}, "ground_state": {"method": "r²SCAN+rVV10", "program": "our DFT code", "energy_above_hull_meV_per_atom": 17, "magnetic_order": "none"}, "notes_on_the_results": {"notes": ["Aligned by the mean electrostatic potential, HSE06's valence-band top lies 0.16 eV below r²SCAN+rVV10's, and its conduction-band bottom 0.13 eV above r²SCAN+rVV10's, whose gap is 0.79 eV with the supercell's settings. These values leave out spin–orbit coupling, which narrows the ground state's gap by 0.15 eV. Unless it is said below, a deep level stays put while those edges move, so its depth changes by that edge's shift.", "The level (+2/0) takes more than one electron at once (negative U), and there the charge +1 lies 0.15 eV higher. The level (0/−2) takes more than one electron at once (negative U), and there the charge −1 lies 0.10 eV higher. The level (−2/−4) takes more than one electron at once, but there the charge −3 lies 0.07 eV higher, so near that a negative U isn't shown.", "At a charge of −4, its 4 nearest Sb (at first 2.68 Å away) move about 0.3 Å outwards. At a charge of −2, its 4 nearest Sb (at first 2.68 Å away) move by up to 0.5 Å outwards and 0.4 Å inwards, and two Sb have formed a bond of 2.99 Å. At a charge of 0, one Sb atom nearby moves 1.4 Å towards the site, and then has 2 Sb at 2.91 Å and 1 Ba at 3.38 Å. At a charge of +2, one Sb atom nearby moves 2.4 Å, into the empty site, and then has 3 Sb at 2.82 to 2.90 Å.", "These energies put the crystal 17 meV per atom above its competing phases of other formulas, which is within the functional's error, so it is taken as level with them, which narrows the chemical potentials' range or fixes them.", "At a charge of −2 the defect can capture a hole from the valence-band top, which frees 0.56 eV. The atoms then move, by 13.4 amu^½ Å in mass-weighted distance, and give 0.29 eV to phonons, so the emission peaks at 0.27 eV. Of that relaxation, 0.05 eV is the correction for the cell's size, mostly for the ions' polarisation beyond it. The motion and its forces are only those within the cell. By the forces that set off that motion, the phonons' mean energy is 7 meV, and so the Huang–Rhys factor is 39. That makes the band 0.11 eV wide at half its height in the cold, and 0.29 eV at 300 K. The two states' parabolas cross 0.06 eV up, which is the classical barrier to capture without light. Any error in HSE06's gap passes into these energies. This capture is at the level (−1/−2), 0.56 eV above the valence-band top and 0.53 eV below the conduction-band bottom. That isn't among the levels above, since the state at a charge of −1 misses being stable by 0.10 eV where it comes nearest. In that state, with one unpaired electron and 69% of the atoms' spin on two Sb, one Sb atom nearby moves 1.0 Å towards the site, and then has 1 Sb at 2.93 Å and 1 Ba at 3.43 Å, while 2 other Sb atoms move 0.6 to 0.7 Å. Stiff modes rule the phonons' mean energy, so the Huang–Rhys factor is a lower bound. By these energies so much of what the capture frees goes to phonons that it would hardly give light, so its peak and width are only for information. In our tests in GaN, this method's emission peaks were 0.15 to 0.9 eV too low.", "At a charge of −2 or above, the vacancy's holes can bond the anions around it in many ways. So further starting structures brought those anions together, or moved one towards the empty site. The most promising new structures, if any, were also relaxed in r²SCAN+rVV10, and count where it finds them clearly lower. A still lower one isn't ruled out. That near the valence-band top, and at so high a charge, (+2/0) may not lie in the gap at all, given the error of the correction for the cell's size. That near the conduction-band bottom, and at so high a charge, (−2/−4) may not lie in the gap at all, given the error of the correction for the cell's size.", "At a charge of +2 it has in effect become Sb on Ti's site beside a vacancy of Sb. No barrier to that change was calculated, so a plain vacancy may persist, with other levels. Only the nearest neighbours are listed, so longer bonds may be left out.", "The remaining notes are on the crystal's structure and ground state.", "Another structure of this formula, one built by analogy with a form of Ba₄TiAs₄, in space group P-43n, lies 17 meV per atom below the crystal."], "on_the_method": {"known_error": "This sort of defect wasn't checked systematically, but donors' levels deeper than 0.1 eV were 0.4 eV from measured ones on average, and anion vacancies' 0.6 eV; formation energies were 0.5 eV off for Schottky and Frenkel pairs, nearly all in halides, and a like calculation of neutral oxygen vacancies was 0.8 eV off."}}, "run_times": {"this_property": ["Our DFT code, r²SCAN single point, 2 runs (18 atoms): 16 s (16 k-points) and 27 s (54 k-points) on 4 vCPUs (AMD EPYC).", "Our DFT code, r²SCAN single point with band energies, 3 runs (18 atoms, 54 k-points): from 12 s (bands at 9 k-points) to 19 s (bands at 38 k-points) on 16 vCPUs (AMD EPYC), summing to 43 s.", "Our DFT code, HSE06 single point with band energies (18 atoms, 36 k-points, bands at 5 k-points): 5.9 min on 32 vCPUs (Intel Xeon).", "Our DFT code, r²SCAN single point with band energies (18 atoms, 36 k-points, bands at 4 k-points): 32 s on 4 vCPUs (Intel Xeon).", "Our DFT code, r²SCAN DFPT Γ-point phonons, permittivity and Born charges with their ground state (18 atoms, 54 k-points, further k-points of its own for the field's response): 1.8 min on 16 vCPUs (AMD EPYC).", "pydefect, finite-size charge corrections, 46 runs: 2 to 4 s each on 4 vCPUs, summing to 1.7 min.", "Its runs, timed or not, include those on the perfect crystal, and any on an element, but not those behind its hull of competing phases."]}}